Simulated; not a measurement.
{"material": "amorphous La₂Si₂O₇", "defect": "H in place of O", "method": "These results are calculated by density functional theory, in the hybrid HSE06 unless a key names another functional. The film is modelled by 6 periodic cells, with no surface, which were chosen from 8 for a low energy, a wide gap and few dangling bonds. First the learned potential PET-MAD-S 1.6 quenched them from the melt at about 70 K/ps, with springs to keep hot anions from pairing. r²SCAN then aged each by keeping whichever of over 100 local disturbances lowered it, and r²SCAN+rVV10 relaxed it to zero stress. Plain r²SCAN then relaxed its atoms once more. Each site is a random O atom of a cell. The film only relaxes about the defect, and isn't melted or annealed with it, so an impurity that was there during growth may be bonded otherwise. Our plane-wave PAW DFT code relaxed each charge at fixed volume and spin, first in r²SCAN (500 eV) from distorted starts and from the neighbouring charges' structures, and then in HSE06 (450 eV) from the best of those, at Γ. Spin–orbit coupling and zero-point motion are left out. Charged cells have Kumagai and Oba's correction, and vertical levels that of Gake et al., both in our own code, with the film's dielectric constants from perturbation theory in r²SCAN, at Γ in one to three of its cells.", "known_error": "In our tests, mostly on vacancies, H and main-group guests in oxides and nitrides, a site's thermodynamic level in HSE06 moved by 0.05 eV in VASP at the same structures (root mean square), by 0.2 in a cell four times as large, and by 0.2 with 60% more starts, which moved a mean of six sites by 0.1. Most hardly moved, and a few by 1 eV or more. Those starts moved HSE06's vertical levels by 0.4 eV, and formation energies in both HSE06 and r²SCAN by 0.2, apart from two sites in Si₃N₄. Where we compared them, HSE06's gaps of such cells lay from about 1.5 eV under measured ones (SiO₂ and AlN) to about 1 over (Nb₂O₅), so whether a level near an edge is in a real film's gap isn't settled.", "check_against_measurements": "In HSE06, eleven vertical levels in amorphous oxides were 0.9 eV from measured absorption, photoemission and detrapping energies (root mean square), which misses our bar of 0.6, though an absorption also has the attraction that these leave out. The error in a change was 1.2 eV, against 2.1 for predicting none. HSE06's thermodynamic levels in two silicate glasses failed against redox potentials in melts: under 80% of pairs were in order, and changes were worse than predicting none. A melt compensates each charge and these cells don't, and the errors follow the defect's charge, by about 1 eV for each unit.", "definitions": "A level is the Fermi level at which two relaxed charges are equal in energy, whatever barrier lies between them. A vertical level keeps the atoms of its first charge, and has no attraction between electron and hole. Each method's edges are its own highest filled and lowest empty levels of the same cell with nothing added. They can be tail states, and they and the film's own traps can lie on the miscoordinated atoms that a fast quench leaves. U is the level at which a charge gains an electron less that at which it loses one. It is given only at sites where every carrier is on or beside the defect, so its mean needn't be the difference of the mean levels. A carrier counts as spread if under about half of it lies in a sphere of 15 atoms' volume. So small a cell can't hold a shallow, hydrogen-like state. A state with no unpaired electron is spin-restricted. Each method has its own state of each charge, which is the lowest that it found, except that one with a spread carrier has to be 0.7 eV lower to count, and one with a carrier trapped elsewhere 0.5 eV. Charges that weren't tried can be lower, as the film itself can trap further carriers. A bond is any contact within 0.45 Å of the covalent radii's sum that no third atom bridges at over 80°. Formation energies have the Fermi level at the method's own valence edge, and exchange atoms with H₂ molecules and O₂ molecules. They leave out what the glass itself gained, where undoing the defect shows a gain. An atom's spin or share is that in its Voronoi cell.", "charges_tried": ["+1", "0", "−1"], "site": "3 of 6", "place_angstrom": [3.14, 2.72, 7.54], "bonds_of_the_O_that_was_there_in_r2scan": "Si at 1.60, La at 2.54, La at 2.59 Å", "the_host_cells_atoms_by_number_of_bonds_in_r2scan": {"La": {"6": 5, "7": 5, "8": 8, "9": 2}, "O": {"2": 6, "3": 41, "4": 23}, "Si": {"4": 20}}, "structure_before_relaxing_made_from_the_r2scan_host": {"lattice_angstrom": [[11.81, 0.289, 0.08], [0.31, 12.136, 0.123], [0.08, 0.119, 11.095]], "positions_angstrom": {"La1": [2.9, 0.61, 9.01], "La2": [9.07, 11.28, 7.89], "La3": [2.31, 6.81, 6.13], "La4": [4.66, 9.2, 4.37], "La5": [11.25, 7.56, 8.66], "La6": [0.6, 5.82, 1.47], "La7": [6.81, 10.69, 10.8], "La8": [9.57, 10.45, 2.65], "La9": [7.9, 5.48, 3.85], "La10": [0.97, 10.53, 6.26], "La11": [8.56, 6.99, 11.6], "La12": [9.14, 1.71, 4.58], "La13": [5.06, 5.18, 8.79], "La14": [9.19, 1.2, 11.03], "La15": [0.87, 11.96, 1.95], "La16": [0.75, 3.51, 7.18], "La17": [2.43, 9.13, 9.3], "La18": [5.68, 0.38, 2.59], "La19": [8.43, 3.97, 7.58], "La20": [3.41, 3.12, 1.04], "O21": [3.61, 7.03, 4.22], "O22": [7.1, 0.71, 9.63], "O23": [8.94, 7.86, 9.38], "O24": [3.94, 8.6, 0.26], "O25": [1.64, 11.87, 4.22], "O26": [6.65, 7.6, 4.76], "O27": [5.0, 1.09, 6.69], "O28": [6.82, 0.6, 4.6], "O29": [8.92, 9.14, 4.76], "O30": [3.34, 6.92, 8.65], "O31": [2.51, 10.79, 0.04], "O32": [4.67, 9.29, 6.69], "O33": [6.91, 8.97, 8.21], "O34": [2.03, 9.01, 4.79], "O35": [6.86, 9.89, 3.4], "O36": [3.17, 5.23, 2.19], "O37": [11.98, 10.16, 3.12], "O38": [2.94, 4.69, 10.07], "O39": [4.77, 1.83, 10.42], "O40": [10.56, 5.8, 10.9], "O41": [9.24, 3.58, 9.91], "O42": [4.37, 11.6, 4.32], "O43": [10.91, 11.25, 0.69], "O44": [5.34, 5.19, 3.84], "O45": [10.7, 5.78, 3.21], "O46": [1.29, 7.5, 2.7], "O47": [10.44, 9.49, 6.88], "O48": [10.03, 0.85, 8.82], "O49": [5.5, 2.84, 2.14], "O50": [9.65, 4.89, 5.37], "O51": [5.05, 7.22, 2.17], "O52": [1.03, 3.55, 1.19], "O53": [6.73, 11.1, 6.85], "O54": [10.39, 2.67, 6.82], "O55": [5.1, 10.7, 8.98], "O56": [7.32, 4.92, 1.54], "O57": [7.09, 2.51, 0.25], "O58": [8.72, 7.52, 6.82], "O59": [2.34, 10.97, 8.01], "O60": [1.3, 5.56, 8.09], "O61": [6.45, 3.23, 8.85], "O62": [10.83, 12.27, 6.54], "O63": [1.3, 6.91, 10.31], "O64": [0.58, 4.98, 5.29], "O65": [9.18, 10.7, 10.1], "O66": [11.88, 3.7, 9.9], "O67": [11.14, 1.9, 0.81], "O68": [4.91, 10.83, 1.3], "O69": [2.7, 1.45, 5.34], "O70": [0.65, 1.19, 7.76], "O71": [4.4, 5.44, 6.44], "O72": [7.17, 6.17, 8.38], "O73": [11.66, 9.65, 9.78], "O74": [9.96, 8.83, 0.77], "O75": [7.87, 11.76, 1.43], "O76": [10.86, 7.32, 5.41], "O77": [6.65, 8.42, 11.42], "O78": [1.23, 8.38, 7.42], "O79": [2.95, 1.18, 2.58], "O80": [4.57, 3.16, 5.2], "O81": [2.78, 9.71, 2.43], "O82": [7.78, 1.22, 6.79], "O83": [5.24, 6.3, 10.8], "O84": [10.06, 0.36, 3.17], "O85": [8.05, 2.83, 2.81], "O86": [6.83, 4.41, 5.77], "O87": [8.32, 7.65, 2.77], "O88": [1.84, 1.67, 10.84], "O89": [10.46, 5.19, 8.32], "Si90": [5.71, 10.0, 7.66], "Si91": [2.77, 0.45, 4.03], "Si92": [7.58, 8.55, 3.9], "Si93": [3.86, 2.16, 6.22], "Si94": [6.98, 3.34, 1.68], "Si95": [10.54, 10.11, 10.84], "Si96": [2.23, 5.96, 9.38], "Si97": [3.55, 10.04, 1.01], "Si98": [6.31, 2.08, 9.98], "Si99": [10.89, 1.29, 7.54], "Si100": [7.85, 7.6, 8.21], "Si101": [5.18, 7.51, 0.56], "Si102": [0.5, 2.51, 0.08], "Si103": [10.47, 4.58, 9.84], "Si104": [1.49, 8.96, 3.25], "Si105": [4.2, 6.11, 3.05], "Si106": [10.94, 5.74, 4.8], "Si107": [9.76, 8.39, 5.94], "Si108": [5.27, 4.61, 5.38], "Si109": [6.45, 0.54, 6.17], "H110": [3.14, 2.72, 7.54]}}, "gap_in_hse06_ev": 5.94, "gap_in_r2scan_ev": 4.68, "levels": [{"charges": "+1/0", "above_valence_edge_in_hse06_ev": 5.3, "below_conduction_edge_in_hse06_ev": 0.64, "above_valence_edge_in_r2scan_ev": 4.35}, {"charges": "0/−1", "above_valence_edge_in_hse06_ev": 3.93, "below_conduction_edge_in_hse06_ev": 2.0, "above_valence_edge_in_r2scan_ev": 3.19}, {"charges": "+1/−1", "above_valence_edge_in_hse06_ev": 4.62, "below_conduction_edge_in_hse06_ev": 1.32, "above_valence_edge_in_r2scan_ev": 3.77}], "vertical_levels": [{"from_charge": "0", "to_charge": "+1", "above_valence_edge_in_hse06_ev": 3.13, "below_conduction_edge_in_hse06_ev": 2.81}, {"from_charge": "0", "to_charge": "−1", "above_valence_edge_in_hse06_ev": 6.13, "below_conduction_edge_in_hse06_ev": -0.19, "notes_on_hse06": ["Here it lies within the conduction band."]}, {"from_charge": "−1", "to_charge": "0", "above_valence_edge_in_hse06_ev": 1.93, "below_conduction_edge_in_hse06_ev": 4.0}], "u_by_charge_in_hse06_ev": {"0": -1.36}, "states_in_hse06": [{"charge": "+1", "unpaired_electrons": 0, "lowest_of_the_charges_tried_at_fermi_levels": "below 4.62 eV", "formation_energy_in_hse06_ev": 1.24, "formation_energy_in_r2scan_ev": 2.21, "correction_included_in_hse06_ev": 0.08, "bonds_of_the_added_H": "Si at 1.50 Å", "unpaired_electrons_tried_in_either_method": [0], "starts": {"HSE06": 1, "r²SCAN": 9}, "largest_force_ev_per_angstrom": 0.014, "relaxed_positions_of_atoms_that_moved_over_0.15_angstrom": {"La1": [2.8, 0.47, 9.1], "La13": [5.13, 5.33, 8.84], "La15": [0.77, 11.99, 2.08], "La16": [0.3, 3.7, 6.87], "La19": [8.34, 3.89, 7.68], "O33": [6.84, 8.84, 8.17], "O38": [3.01, 4.62, 9.95], "O45": [10.72, 5.89, 3.08], "O46": [1.36, 7.6, 2.44], "O48": [10.19, 0.81, 8.87], "O50": [9.98, 4.85, 5.33], "O54": [10.22, 2.59, 6.84], "O59": [2.17, 10.95, 8.08], "O60": [1.32, 5.44, 7.96], "O63": [1.27, 6.78, 10.2], "O64": [0.75, 5.21, 5.08], "O70": [0.7, 1.47, 7.66], "O76": [10.84, 7.41, 5.28], "O80": [4.8, 3.11, 5.16], "O81": [2.72, 9.87, 2.38], "Si93": [4.01, 2.12, 6.13], "Si96": [2.22, 5.84, 9.27], "Si106": [11.06, 5.88, 4.65], "H110": [3.43, 2.76, 7.35]}}, {"charge": "0", "unpaired_electrons": 1, "carriers": "on or beside the defect", "formation_energy_in_hse06_ev": 6.54, "formation_energy_in_r2scan_ev": 6.56, "bonds_of_the_added_H": "Si at 1.63, La at 2.48, La at 2.52 Å", "atoms_with_most_spin": [{"atom": "Si93", "spin": 0.28, "from_the_added_atom_angstrom": 1.6, "bonds": "O at 1.62, O at 1.63, H at 1.63, O at 1.68 Å"}, {"atom": "H110", "spin": 0.23}, {"atom": "La16", "spin": 0.17, "from_the_added_atom_angstrom": 2.5, "bonds": "O at 2.30, O at 2.38, O at 2.42, O at 2.48, H at 2.52, O at 2.79, O at 2.89 Å"}], "unpaired_electrons_tried_in_either_method": [1], "starts": {"HSE06": 3, "r²SCAN": 13}, "largest_force_ev_per_angstrom": 0.019, "relaxed_positions_of_atoms_that_moved_over_0.15_angstrom": {"La1": [2.91, 0.41, 9.1], "La16": [0.84, 3.41, 7.11], "La17": [2.33, 9.01, 9.39], "O27": [4.98, 1.26, 6.75], "O38": [3.03, 4.6, 9.96], "O53": [6.71, 11.24, 6.91], "O59": [2.3, 10.83, 8.09], "O63": [1.3, 6.76, 10.29], "O73": [11.65, 9.52, 9.88], "Si93": [3.79, 2.31, 6.2], "Si109": [6.41, 0.68, 6.21], "H110": [3.09, 2.42, 7.67]}}, {"charge": "−1", "unpaired_electrons": 0, "carriers": "on or beside the defect", "lowest_of_the_charges_tried_at_fermi_levels": "above 4.62 eV", "formation_energy_in_hse06_ev": 10.47, "formation_energy_in_r2scan_ev": 9.75, "correction_included_in_hse06_ev": 0.18, "bonds_of_the_added_H": "La at 2.17, La at 2.36 Å", "unpaired_electrons_tried_in_either_method": [0, 2], "starts": {"HSE06": 1, "r²SCAN": 29}, "largest_force_ev_per_angstrom": 0.046, "relaxed_positions_of_atoms_that_moved_over_0.15_angstrom": {"La3": [2.4, 6.6, 6.18], "La16": [0.77, 3.53, 7.01], "O29": [8.75, 9.33, 4.83], "O35": [6.68, 9.93, 3.41], "O46": [1.32, 7.56, 2.5], "O64": [0.45, 5.2, 5.27], "O71": [4.65, 5.55, 6.51], "O76": [10.64, 7.48, 5.19], "O80": [4.78, 3.1, 5.42], "O87": [8.32, 7.8, 2.8], "Si93": [3.75, 2.28, 6.41], "Si106": [10.84, 5.88, 4.71], "Si107": [9.64, 8.5, 5.92], "H110": [2.59, 4.26, 6.07]}}]}